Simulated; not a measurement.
{"formula": "Tl6SI4", "space_group": "P4/mnc", "property": "electric field gradients and quadrupole couplings", "method": {"name": "r²SCAN+rVV10", "program": "dft", "known_error": "In our tests on 74 crystals, 83 quadrupole couplings of various elements lay typically 10% from the measured ones, and within 25% four times in five, though small ones can be far off."}, "notes": ["The gradients are for atoms at rest. Vzz is the tensor's principal value of largest size. A coupling is the size of eQVzz/h, for the isotope's tabulated quadrupole moment Q (Stone, IAEA, INDC(NDS)-0833, 2021). A site's number counts its element's sites in the structure's order.", "Spin–orbit coupling is left out, which can move the gradients at and beside Tl and I. In our tests it moved some heavy elements' by next to nothing, and Bi's in Bi₂Se₃ by over half.", "We haven't compared a gradient at Tl1 and Tl2 with measurement, so the known error doesn't cover it.", "The remaining notes are on the crystal's structure and ground state.", "Without spin–orbit coupling, the gap in r²SCAN+rVV10 of a halide of Tl or Pb is typically about 10% too narrow.", "With spin–orbit coupling a gap in r²SCAN+rVV10 is usually too narrow, so it needn't be nearer the real one than the gap without."], "caution": "The crystal's structure or ground state is in some doubt; see the notes after the results.", "values": {"sites": {"Tl1": {"Vzz_1e21_V_per_m2": -19.5, "asymmetry": 0.0}, "Tl2": {"Vzz_1e21_V_per_m2": -11.6, "asymmetry": 0.06}, "S": {"Vzz_1e21_V_per_m2": 1.65, "asymmetry": 0.0, "isotope": "33S", "quadrupole_coupling_size_MHz": 2.77, "highest_NQR_line_MHz": 1.38}, "I": {"Vzz_1e21_V_per_m2": 6.38, "asymmetry": 0.41, "Vzz_axis": "at 41° to its shortest bond (to Tl)", "isotope": "127I", "quadrupole_coupling_size_MHz": 106, "highest_NQR_line_MHz": 30.9}}}, "structure": {"cell": {"a": 9.123, "c": 9.635}, "sites": [["Tl", "4e", 0, 0, 0.2999], ["Tl", "8h", 0.1086, 0.3106, 0], ["S", "2a", 0, 0, 0], ["I", "8g", 0.1623, 0.6623, 0.25]], "relaxed_in": "r²SCAN+rVV10", "starting_structure": "a measured one from the Crystallography Open Database"}, "ground_state": {"method": "r²SCAN+rVV10", "program": "dft", "energy_above_hull_meV_per_atom": 0, "magnetic_order": "none"}, "notes_on_the_results": {"notes": ["By Löwdin's projections, I's p orbital along the axis of Vzz holds 1.69 electrons, and the two across it 1.75 each on average. These counts move charge from anions to cations, so they compare only between sites with like neighbours, and to about 0.03 electron. In our tests an imbalance of under 0.2 electron followed the gradient poorly.", "The remaining notes are on the crystal's structure and ground state.", "The ground state's band edges weren't searched for again with spin–orbit coupling, so its gap with that may be too wide."]}, "run_times": {"this_property": ["r²SCAN+rVV10 single point with electric field gradients (22 atoms, 54 k-points): 12 s on 16 vCPUs (AMD EPYC).", "r²SCAN+rVV10 single point (22 atoms, 54 k-points): 19 s on 16 vCPUs (AMD EPYC).", "Together these used 8.3 vCPU-minutes."]}}